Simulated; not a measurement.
{"formula": "Gd3ScO", "space_group": "Pm-3m", "property": "surface energy and work function", "of": {"face": "(1 1 1)", "terminations": ["O, with Gd3Sc at 1.42 Å beneath it as cut", "Gd3Sc, with O at 1.42 Å beneath it as cut"]}, "method": {"name": "r²SCAN on a slab", "program": "dft", "known_error": "In our r²SCAN tests on four faces of Fe and Ni, work functions were 0.25 to 1.0 eV too low, and Fe's mean surface energy matched measurement; other magnets' are untested."}, "notes": ["The slab was started in the crystal's magnetic order, and no other was tried at the face.", "The surface stress is rough: in our test on one face of a metal, it went from 0.8 to 1.9 N/m with the mesh and the thickness.", "The moments are sizes, for each element's outermost atoms, however deep those lie. Each is within a sphere whose radius is about 0.4 of its atom's shortest bond, so a change in that bond at the face changes the value by that alone.", "The slab's two sides differ, so its energy and stress are their means, and any pair of numbers is in the order of the terminations.", "The slab is bare and stoichiometric. A learned potential (PET-OMat, with Tb for Gd) chose its cut and starting positions, from which r²SCAN relaxed it, with its middle held. A reconstruction may have been missed, and no other thickness was tried.", "The remaining notes are on the crystal's structure and ground state.", "r²SCAN can give a metal moments that are too large, or that the real one lacks, and can choose the wrong order."], "caution": "Some of these results are doubtful; see the notes after them.", "structure": {"cell": {"a": 4.921}, "sites": [["Gd", "3c", 0, 0.5, 0.5], ["Sc", "1a", 0, 0, 0], ["O", "1b", 0.5, 0.5, 0.5]], "relaxed_in": "r²SCAN", "starting_structure": "a calculated one from the Alexandria database", "slab": {"atoms": 40, "thickness_A": 11.4, "surface_cell": {"a": 6.94, "b": 12.09, "gamma": 90.0}}}, "values": {"mean_surface_energy_J_per_m2": 1.05, "work_function_eV": [3.43, 3.61], "mean_tensile_surface_stress_averaged_over_directions_N_per_m": -0.5, "outer_atoms_move_out_from_slab_middle_A": [{"O": -0.69}, {"Gd": {"least": -0.11, "greatest": 0.03}, "Sc": -0.07}], "moment_within_spheres_of_topmost_atoms_μB": [{"Gd": 6.91, "Sc": 0.42}, {"Gd": 7.11, "Sc": 0.22}], "their_moment_within_spheres_in_the_crystal_μB": [{"Gd": 7.09, "Sc": 0.58}, {"Gd": 7.09, "Sc": 0.58}]}, "ground_state": {"method": "r²SCAN", "program": "dft", "energy_above_hull_meV_per_atom": 116, "magnetic_order": "antiferromagnetic"}, "notes_on_the_results": {"notes": ["The final run, on a finer mesh than the relaxation's, leaves forces of up to 0.19 eV/Å, so the moves are rough.", "The cut breaks 14.3 Gd–Gd (3.44 to 3.53 Å), 14.3 Gd–Sc (3.44 to 3.53 Å) and 7.2 Gd–O (2.45 to 2.48 Å) bonds per nm², for the two new faces together.", "Another cut of this face gives 1.04 J/m².", "The remaining notes are on the crystal's structure and ground state.", "In its magnetic order, a distortion strains the crystal by up to 0.6% and shifts atoms by up to 0.06 Å, which is averaged out in the structure that is given."]}, "run_times": {"this_property": ["The learned potential PET-OMat, first guess at the structure, which DFT may not use (10 atoms): 6 s on 4 vCPUs (AMD EPYC).", "The learned potential PET-OMat, screening and relaxations of candidate slabs, 3 runs (at most 96 atoms): from 60 s (1 face) to 3.4 min (7 faces) on 16 vCPUs, summing to 5.8 min.", "r²SCAN relaxation in a fixed cell, 6 runs (spin-polarised, cell with vacuum): from 3.0 min (30 atoms, 24 k-points, 4 steps) to 14 min (40 atoms, 18 k-points, 7 steps) on 16 vCPUs (AMD EPYC), summing to 43 min.", "r²SCAN single point, 9 runs (spin-polarised): from 44 s (10 atoms, 1,008 k-points) to 9.4 min (40 atoms, 40 k-points, cell with vacuum) on 16 vCPUs (AMD EPYC), summing to 49 min.", "Together these used 26 vCPU-hours.", "These runs were for 6 cuts of its faces together."]}}